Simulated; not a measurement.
{"formula": "C2H6BaN4O5", "space_group": "P2_1/c", "property": "band gap", "method": {"name": "HSE06, without phonons or spin–orbit coupling, but for the values that name the coupling", "program": "dft", "known_error": "In our tests on crystals other than halides to which it gave 4 to 6 eV, HSE06 missed 14 measured band gaps by 0.4 eV on average, nearly always too narrow, and 28 edges of absorption by as much, either way."}, "notes": ["Coordinates of k are in the reciprocal axes of the conventional cell."], "values": {"band_gap_eV": 5.9, "gap_type": "indirect, but nearly direct", "valence_top_at": "zone-boundary point k = (0.5, 0, −0.5)", "conduction_bottom_at": "zone-boundary point k = (0.5, 0, 0)", "least_direct_gap_eV": 5.92, "least_direct_gap_at": "zone-boundary point k = (0.5, 0, −0.5)", "band_gap_with_spin_orbit_eV": 5.9}, "structure": {"cell": {"a": 6.457, "b": 11.475, "c": 10.033, "beta": 90.98}, "sites": [["Ba", "4e", 0.0888, 0.1905, 0.0801], ["C", "4e", 0.1283, 0.5995, 0.6932], ["C", "4e", 0.1871, 0.9567, 0.3214], ["O", "4e", 0.0322, 0.6944, 0.6966], ["O", "4e", 0.1769, 0.5475, 0.5866], ["O", "4e", 0.251, 0.5787, 0.2932], ["O", "4e", 0.4084, 0.1204, 0.9079], ["O", "4e", 0.4747, 0.2465, 0.6837], ["N", "4e", 0.1995, 0.5994, 0.9384], ["N", "4e", 0.2227, 0.0705, 0.3357], ["N", "4e", 0.244, 0.5163, 0.0268], ["N", "4e", 0.2561, 0.0853, 0.466], ["H", "4e", 0.2479, 0.557, 0.1974], ["H", "4e", 0.3043, 0.5086, 0.3388], ["H", "4e", 0.4288, 0.1709, 0.8295], ["H", "4e", 0.4306, 0.6862, 0.3017], ["H", "4e", 0.4564, 0.6987, 0.8819], ["H", "4e", 0.4522, 0.5936, 0.5689]], "relaxed_in": "r²SCAN+rVV10", "starting_structure": "a measured one from the Crystallography Open Database"}, "ground_state": {"method": "r²SCAN+rVV10", "program": "dft", "energy_above_hull_meV_per_atom": 157, "band_gap_eV": 4.79, "magnetic_order": "none"}, "notes_on_the_results": {"notes": ["Spin–orbit coupling doesn't change the gap in r²SCAN on this structure, and so is taken not to change HSE06's."]}, "run_times": {"this_property": ["HSE06 single point with band energies (72 atoms, 12 k-points, bands at 8 k-points): 30 s on 32 vCPUs (AMD EPYC).", "r²SCAN single point, 2 runs (72 atoms): 14 s (12 k-points) and 70 s (60 k-points) on 4 vCPUs (Intel Xeon 6975P-C).", "r²SCAN single point with band energies, 2 runs (72 atoms, 12 k-points): 30 s (bands at 48 k-points) and 31 s (bands at 50 k-points) on 16 vCPUs (AMD EPYC).", "r²SCAN+SOC single point with band energies (72 atoms, 12 k-points, with a search for the band edges over many further k-points): 53 s on 16 vCPUs (AMD EPYC).", "Together these used 52 vCPU-minutes.", "Of these, the runs added for a study of the band edges with spin–orbit coupling (methods run: r²SCAN, r²SCAN+SOC) used 36 vCPU-minutes.", "A calculation may also rest on runs that weren't added for it."]}}